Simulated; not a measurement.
{"formula": "Mg4TeSe3", "space_group": "R3m", "property": "surface energy and band edges", "of": {"face": "(1 0 -1 1)", "terminations": ["Se, with Mg at 0.22 Å, Se at 0.94 Å, Mg at 1.16 Å and Se at 1.87 Å beneath it as cut", "Mg, with Te at 0.24 Å beneath it as cut"]}, "method": {"name": "r²SCAN+rVV10 on a slab", "program": "dft"}, "notes": ["The cut breaks 5.0 Mg–Se (2.60 Å) and 3.3 Mg–Te (2.72 Å) bonds per nm², for the two new faces together.", "The slab's two sides differ, so its energy and stress are their means, and any pair of numbers is in the order of the terminations.", "The slab is bare and stoichiometric. A learned potential (PET-OMat) chose its cut.", "The values leave out spin–orbit coupling.", "The remaining notes are on the crystal's structure and ground state.", "The gap in r²SCAN+rVV10 is typically 20 to 30% too narrow, by our tests.", "With spin–orbit coupling a gap in r²SCAN+rVV10 is usually too narrow, so it needn't be nearer the real one than the gap without."], "caution": "Some of these results are doubtful; see the notes after them.", "structure": {"cell": {"a": 4.278, "c": 42.023}, "sites": [["Mg", "3a", 0, 0, 0], ["Mg", "3a", 0, 0, 0.2403], ["Mg", "3a", 0, 0, 0.4936], ["Mg", "3a", 0, 0, 0.7467], ["Te", "3a", 0, 0, 0.3065], ["Se", "3a", 0, 0, 0.0611], ["Se", "3a", 0, 0, 0.5547], ["Se", "3a", 0, 0, 0.8078]], "relaxed_in": "r²SCAN+rVV10", "starting_structure": "a calculated one, made by putting other elements into a structure from the Materials Project or the Crystallography Open Database and relaxing it with the learned potential PET-OMat", "slab": {"atoms": 40, "thickness_A": 18.5, "surface_cell": {"a": 4.28, "b": 14.22, "gamma": 98.6}}}, "values": {"mean_surface_energy_J_per_m2": null, "ionisation_energy_eV": null, "electron_affinity_eV": null}, "ground_state": {"method": "r²SCAN+rVV10", "program": "dft", "energy_above_hull_meV_per_atom": 37, "magnetic_order": "none"}, "notes_on_the_results": {"notes": ["As cut, the slab has an electric field inside, from a polar cut or from charge that passes between its sides, and it wasn't relaxed. Another termination of this face needn't have one. Such a field tilts a slab's levels, and makes its energy depend on its thickness. So its figures are unreliable, and none is given as a value."], "on_the_method": {"known_error": "None applies, since it gives no value."}}, "run_times": {"this_property": ["The learned potential PET-OMat, first guess at the structure, which DFT may not use (8 atoms): 7 s on 4 vCPUs (Intel Xeon).", "The learned potential PET-OMat, screening and relaxations of candidate slabs, 4 runs (at most 128 atoms): from 63 s (1 face) to 3.4 min (13 faces) on 16 vCPUs, summing to 6.9 min.", "r²SCAN+rVV10 relaxation in a fixed cell, 4 runs (cell with vacuum, 4 steps): from 26 s (40 atoms, 4 k-points) to 82 s (64 atoms, 6 k-points) on 16 vCPUs, summing to 3.7 min.", "r²SCAN+rVV10 single point, 9 runs: from 8 s (8 atoms, 60 k-points) to 4.5 min (40 atoms, 5 k-points, cell with vacuum) on 4 vCPUs, summing to 8.4 min.", "r²SCAN+rVV10 single point, 16 runs: from 19 s (40 atoms, 3 k-points, cell with vacuum) to 9.6 min (128 atoms, 16 k-points, cell with vacuum) on 16 vCPUs, summing to 36 min.", "r²SCAN+rVV10 single point with band energies, 2 runs (64 atoms, cell with vacuum): 2.4 min (5 k-points, bands at 15 k-points) and 2.4 min (6 k-points, bands at 17 k-points) on 16 vCPUs (AMD EPYC).", "r²SCAN+rVV10 single point with band energies (8 atoms, 49 k-points, bands at 1 k-point): 10 s on 4 vCPUs (AMD EPYC).", "HSE06 single point with band energies (8 atoms, 49 k-points, bands at 1 k-point): 29 s on 16 vCPUs (Intel Xeon).", "HSE06 single point, 2 runs (40 atoms, cell with vacuum): 5.4 min (2 k-points) and 8.0 min (3 k-points) on 16 vCPUs.", "Together these used 18 vCPU-hours.", "These runs were for 6 cuts of its faces together."]}}